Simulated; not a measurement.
{"formula": "Cu(BF4)2", "space_group": "C2/m", "property": "a calculation that gave no result", "of": {"calculation": "magnetocrystalline anisotropy", "settings": {"functional": "r2SCAN", "self-consistent": false}}, "method": {"name": "magnetocrystalline anisotropy, for the crystal as relaxed in r²SCAN+U+rVV10 (U = 3 eV on Cu)", "program": "dft"}, "notes": ["The remaining notes are on the crystal's structure and ground state.", "In our tests on five chlorides and bromides, the gap in r²SCAN with a U was up to 1.5 eV too narrow. We have tested no fluoride, whose gap may be several eV too narrow.", "r²SCAN+U+rVV10 can choose the wrong magnetic order, or give one to a crystal that really has none."], "caution": "The crystal's structure or ground state is in some doubt; see the notes after the results.", "structure": {"cell": {"a": 9.059, "b": 5.769, "c": 4.824, "beta": 97.07}, "sites": [["Cu", "2a", 0, 0, 0], ["B", "4i", 0.2004, 0, 0.6726], ["F", "4i", 0.1615, 0, 0.3863], ["F", "4i", 0.3475, 0, 0.7492], ["F", "8j", 0.1262, 0.1927, 0.7941]], "relaxed_in": "r²SCAN+U+rVV10 (U = 3 eV on Cu)", "starting_structure": "a calculated one from the Alexandria database"}, "ground_state": {"method": "r²SCAN+U+rVV10", "program": "dft", "energy_above_hull_meV_per_atom": 42, "magnetic_order": "ferromagnetic", "kind_of_order_is_decided_in_this_method": false}, "notes_on_the_results": {"notes": ["The anisotropy is not settled, since second variation couldn't be solved, and self-consistent runs alone aren't made for an order of so low a symmetry. The finest k-mesh has 80 points, with a smearing of 0.05 eV.", "The remaining notes are on the crystal's structure and ground state.", "The crystal's relaxation moved far from the starting structure.", "The magnetic order is undecided, since the lowest states are too close to rank with confidence."]}, "run_times": {"this_calculation": ["r²SCAN single point with force-theorem magnetic anisotropy, stopped by an error (11 atoms, 80 k-points, spin-polarised): 18 s on 16 vCPUs (AMD EPYC).", "r²SCAN single point (11 atoms, 80 k-points, spin-polarised): 26 s on 4 vCPUs (AMD EPYC).", "pymatgen, Ewald sums of magnetic dipoles: 1 s on 4 vCPUs (AMD EPYC).", "Together these used 6.6 vCPU-minutes."]}}